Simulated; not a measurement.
{"formula": "TaNb2MoCo2", "space_group": "Fmm2", "property": "relaxed structure and formation energy", "method": {"name": "r²SCAN", "program": "dft", "known_error": "On alloys and other crystals with few anions or none in our tests, it missed measured formation enthalpies by 0.05 eV per atom and volumes by 1.5% on average. Its competing phases and elements may have used any of our builds. Put on one zero, their energies agreed within 0.13 meV per atom in nine of ten, but about one magnetic run in fifty ended in another state."}, "notes": ["A learned potential took the relaxation's first steps, and DFT finished it. No distortion of lower symmetry was looked for, except any that an order of spins or orbitals brings, so the crystal may be unstable against one.", "The values with spin–orbit coupling rest on a further run, with no atom moved. All the others leave it out.", "The hull is built from a list of measured and predicted phases of these elements, in the same method. Most of those were relaxed by a learned potential and then loosely by DFT, which in a few left the potential's cell as it was.", "In our tests the cohesive energies of 22 transition metals missed by 0.4 eV per atom on average, and a compound carries its elements' errors in proportion.", "The states at the Fermi level are averaged over about 0.1 eV.", "Our list of phases has no other structure of this formula, so none was compared.", "r²SCAN puts the magnetic metals Cr, Fe and Co too low in energy beside many of their compounds, so one that has been made can seem unstable, most of all where that element is among its competing phases. In our tests, the formation energies of CoSb, Co₂P, Zr₂Co, HfCo₂, FeGe, FeSi and Cr₃Si lay about 0.1 to 0.2 eV per atom above measured ones, but those of Pt's alloys with Cr or Fe (CrPt₃, FePt, FePt₃ and Fe₃Pt) lay about as far below."], "structure": {"cell": {"a": 4.923, "b": 8.554, "c": 8.527}, "sites": [["Ta", "4a", 0, 0, 0], ["Nb", "8c", 0, 0.1602, 0.3413], ["Mo", "4a", 0, 0, 0.6813], ["Co", "8b", 0.25, 0.25, 0.0916]], "relaxed_in": "r²SCAN", "before_relaxation": {"source": "a calculated one, made by putting other elements into a structure from the Materials Project or the Crystallography Open Database and relaxing it with the learned potential PET-OMat", "space_group": "Fmm2", "cell": {"a": 4.917, "b": 8.632, "c": 8.62}, "sites": [["Ta", "4a", 0, 0, 0], ["Nb", "8c", 0, 0.1595, 0.342], ["Mo", "4a", 0, 0, 0.6822], ["Co", "8b", 0.25, 0.25, 0.0924]]}}, "values": {"formation_energy_eV_per_atom": -0.073, "energy_above_hull_meV_per_atom": 82, "cohesive_energy_eV_per_atom": 6.06, "band_gap_eV": 0.0, "states_at_fermi_level_per_eV_per_atom": 0.83, "unenhanced_sommerfeld_coefficient_mJ_per_K2_per_mol_of_atoms": 1.96, "density_g_per_cm3": 10.74, "volume_Å3_per_atom": 14.96, "magnetic_order": "none", "formation_energy_with_spin_orbit_eV_per_atom": -0.078, "band_gap_with_spin_orbit_eV": 0.0, "states_at_fermi_level_with_spin_orbit_per_eV_per_atom": 0.81, "dimensions_of_bonding": 3, "is_polar": true, "nearest_neighbours_Å": {"Co–Co": 2.46, "Mo–Co": 2.58, "Nb–Co": 2.58, "Ta–Co": 2.59}, "neighbours": {"Ta": "4 Co at 2.59 Å, 3 Mo (1 at 2.72 and 2 at 2.91 Å) and 8 Nb (4 at 3.13, 2 at 3.21 and 2 at 3.22 Å)", "Nb": "4 Co at 2.58 Å, 3 Nb (1 at 2.74 and 2 at 2.90 Å), 4 Ta (2 at 3.13, 1 at 3.21 and 1 at 3.22 Å) and 4 Mo (2 at 3.13 and 2 at 3.21 Å)", "Mo": "4 Co at 2.58 Å, 3 Ta (1 at 2.72 and 2 at 2.91 Å) and 8 Nb (4 at 3.13 and 4 at 3.21 Å)", "Co": "2 Co at 2.46 Å, 4 Nb at 2.58 Å, 2 Mo at 2.58 Å and 2 Ta at 2.59 Å"}, "lowest_mixture_of_other_formulas": [{"formula": "NbCo", "space_group": "Pm-3m", "share_of_atoms": 0.333, "formation_energy_eV_per_atom": -0.127, "structure_is_from": "the Materials Project"}, {"formula": "TaCo", "space_group": "Pm-3m", "share_of_atoms": 0.333, "formation_energy_eV_per_atom": -0.207, "structure_is_from": "the Materials Project"}, {"formula": "NbMo", "space_group": "Pm-3m", "share_of_atoms": 0.333, "formation_energy_eV_per_atom": -0.13, "structure_is_from": "OQMD"}], "energy_above_that_mixture_meV_per_atom": 82}, "notes_on_the_results": {"notes": ["The formation energy is relative to bcc Ta, bcc Nb, bcc Mo and ferromagnetic fcc Co (lower in r²SCAN than its usual form).", "No lower state came from starting with parallel or opposed spins."]}, "run_times": {"relaxation_and_ground_state": ["r²SCAN single point, 11 runs: from 12 s (6 atoms, 7×7×7 k-mesh, light settings) to 49 s (12 atoms, 160 k-points, spin-polarised, light settings) on 4 vCPUs (AMD EPYC), summing to 5.0 min.", "r²SCAN relaxation (6 atoms, 8×8×8 k-mesh, 6 steps): 13 s on 16 vCPUs (AMD EPYC).", "r²SCAN single point with band energies (6 atoms, 8×8×8 k-mesh, bands at 428 k-points): 12 s on 16 vCPUs (AMD EPYC).", "r²SCAN single point with density of states (6 atoms, 6×6×6 k-mesh, 12×12×12 k-mesh for the density of states): 16 s on 4 vCPUs (AMD EPYC).", "r²SCAN+SOC single point with density of states (6 atoms, 6×6×6 k-mesh, 12×12×12 k-mesh for the density of states): 23 s on 16 vCPUs (AMD EPYC).", "Together these used 34 vCPU-minutes."]}}